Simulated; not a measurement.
{"material": "amorphous Hf₅₃La₄₇ oxide", "family": "amorphous high-κ oxides", "design": {"base": "Hf", "second": "La", "second_percent": 47, "third": null, "third_percent": 0, "fourth": null, "fourth_percent": 0, "nitrogen": 0}, "nominal_atomic_percent": {"Hf": 19.17, "La": 17.0, "O": 63.83}, "method": "One cell of this glass, which learned potentials quenched from the melt and DFT then relaxed. One cell's values scatter about the glass's. Springs kept the hot anions from pairing. So fast a quench leaves more disorder than a real glass has, and the composition may really crystallise or unmix. VASP then calculated the cells in r²SCAN+rVV10 at one k-point, without spin. A cell counts as relaxed if no force is over 0.15 eV/Å. A learned potential proposes how the ions follow a strain or a field, and directions in which it slides are pinned. That can leave one cell's modulus a fifth too high. The moduli are Voigt's averages, an upper bound. Neighbours are counted within 1.32 times the cation's usual distance to its three nearest anions, and their means are over the cations. The mean bond length averages each kind of bond's median. The formation energy is from the elements' crystals and molecules, whose runs had their own cutoff and k-meshes, with no correction. The electrons' responses are plain r²SCAN's. The spectrum is of independent electrons on a finer mesh, with the empty bands raised by HSE06's shift. Tauc's line is fitted where α is 30,000 to 200,000 per cm, and no gap is given where it ends well below the cells' lowest transitions. The index is at 633 nm, from ε∞ in a finite field, with that spectrum's dispersion.", "check_against_measurements": {"summary": "Against measurements on dense films and bulk glasses of oxides and oxynitrides, this method's mean error, and its root-mean-square error in a change, were: density 1% low and 5% (45 cases); Young's modulus 18% low and 21% (29 cases); index 1% high and 3% (34 cases); dielectric constant κ 3% low and 37% (76 cases); Tauc gap 13% low and 23% (31 cases, and 1 with no value). Over amorphous materials of all sorts, they were 1% high and 2% for 50 bond lengths, and 1% high and 13% for 53 coordination numbers. No formation energy or thermal conductivity was compared.", "properties": {"density": {"bar": "met", "least_change_taken_as_resolved": "12%"}, "Young's modulus": {"bar": "missed, with an error in a change of 21% (23% among films), against a bar of 11% and 64% for predicting no change", "least_change_taken_as_resolved": "26%"}, "refractive index": {"bar": "missed, with an error in a change of 4.1% among films, against a bar of 3.5% and 19% for predicting no change", "least_change_taken_as_resolved": "7%"}, "dielectric constant κ": {"bar": "missed, with an error in a change of 37% (45% among films), against a bar of 15% and 90% for predicting no change", "least_change_taken_as_resolved": "57%"}, "Tauc gap": {"bar": "missed, with an error in a change of 23%, against a bar of 9% and 39% for predicting no change", "least_change_taken_as_resolved": "26%"}, "mean bond length": {"bar": "missed, with an error in a change of 2.7% among films, against a bar of 2% and 22% for predicting no change", "least_change_taken_as_resolved": "4%"}, "mean coordination number": {"bar": "missed, with an error in a change of 13% (15% among films), against a bar of 10% and 69% for predicting no change", "least_change_taken_as_resolved": "17%"}}}, "known_limit": "In the comparison with measurements, five of nine films with much La or Zr had a calculated κ of 1.6 to 1.8 times the measured one, though two of LaLuO₃ had a third too little. So a rise in κ that comes from adding either may not be real.", "atoms_in_the_cell": {"Hf": 19, "La": 18, "O": 65}, "density_g_per_cm3": 7.427, "youngs_modulus_gpa": 82.138, "mean_coordination": 6.324, "mean_bond_length_angstrom": 2.295, "formation_energy_ev_per_atom": -3.728, "static_dielectric_constant": 19.54, "refractive_index": 2.03, "tauc_gap_ev": 5.409, "bulk_modulus_gpa": 93.9, "shear_modulus_gpa": 30.327, "electronic_dielectric_constant": 4.001, "hse06_gap_between_levels_at_gamma_ev": 4.894, "failures": [], "structure_from_the_learned_potential": {"cubic_cell_side_angstrom": 11.645, "positions_angstrom": {"Hf": [[3.478, 6.29, 1.237], [7.872, 0.193, 9.638], [1.503, 9.191, 8.655], [3.254, 9.135, 11.385], [6.626, 1.404, 2.907], [9.071, 9.112, 8.592], [10.514, 6.218, 4.192], [3.535, 0.84, 2.274], [9.564, 8.96, 4.924], [5.258, 2.049, 8.678], [4.638, 5.73, 9.807], [10.462, 2.263, 11.239], [2.847, 5.801, 7.184], [10.981, 10.189, 10.771], [4.301, 5.968, 4.323], [5.652, 11.341, 0.25], [5.833, 3.425, 5.495], [9.465, 4.902, 0.937], [0.483, 3.058, 5.937]], "La": [[7.033, 11.319, 6.216], [0.183, 7.66, 1.289], [6.699, 6.614, 7.115], [1.53, 8.889, 4.881], [11.137, 11.613, 7.255], [6.457, 3.602, 0.198], [2.06, 0.875, 10.456], [0.126, 0.212, 2.638], [5.444, 9.257, 3.632], [7.369, 6.535, 3.187], [3.171, 0.874, 5.724], [10.94, 6.463, 7.476], [0.91, 5.016, 10.148], [9.291, 2.826, 4.002], [1.293, 3.875, 2.633], [7.186, 7.83, 11.281], [8.656, 10.167, 1.979], [8.893, 3.336, 8.103]], "O": [[1.164, 4.659, 6.983], [1.529, 10.032, 6.792], [5.953, 4.719, 3.971], [10.535, 4.722, 8.816], [3.257, 5.044, 2.861], [4.505, 6.682, 7.983], [8.591, 0.652, 2.923], [9.278, 8.918, 10.704], [9.287, 9.984, 6.677], [3.655, 7.224, 10.89], [10.683, 4.584, 5.346], [7.18, 1.317, 8.038], [7.787, 9.754, 4.353], [4.96, 2.011, 6.675], [10.201, 2.125, 6.583], [4.652, 1.682, 3.768], [0.492, 6.163, 3.106], [6.514, 6.429, 9.653], [1.738, 5.44, 0.658], [4.799, 7.105, 2.638], [6.001, 11.139, 2.28], [1.19, 1.421, 6.854], [9.732, 11.008, 9.259], [5.58, 3.79, 9.513], [9.841, 7.943, 3.037], [2.448, 11.29, 3.512], [2.952, 4.853, 9.064], [5.058, 10.723, 5.451], [8.737, 7.254, 8.072], [7.129, 1.909, 4.853], [3.495, 11.199, 0.576], [3.112, 9.928, 9.57], [11.154, 0.451, 0.049], [7.122, 8.487, 1.909], [8.818, 3.655, 11.204], [3.441, 1.437, 8.895], [1.584, 7.212, 8.11], [8.79, 7.015, 5.26], [11.313, 7.735, 5.455], [7.494, 3.005, 2.175], [7.667, 5.82, 0.881], [10.699, 3.236, 1.382], [4.792, 5.16, 0.199], [10.918, 9.881, 1.181], [2.55, 8.21, 1.488], [11.095, 8.805, 8.595], [2.822, 6.951, 5.382], [5.914, 0.882, 10.251], [2.069, 2.91, 4.753], [7.16, 4.273, 6.665], [10.712, 6.07, 0.028], [7.668, 11.187, 11.599], [5.774, 7.329, 5.034], [1.96, 1.744, 1.616], [5.283, 9.413, 11.492], [11.104, 10.247, 4.315], [5.243, 1.612, 1.168], [0.524, 2.756, 10.435], [4.281, 4.739, 6.021], [0.658, 11.093, 9.322], [7.295, 10.171, 8.583], [1.027, 8.959, 10.868], [9.315, 5.083, 3.0], [9.213, 1.713, 9.743], [11.394, 2.052, 3.964]]}}, "structure_relaxed_by_dft": {"cubic_cell_side_angstrom": 11.572, "positions_angstrom": {"Hf": [[3.422, 6.249, 1.178], [7.863, 0.236, 9.627], [1.503, 9.238, 8.507], [3.242, 9.077, 11.32], [6.82, 1.349, 2.82], [9.008, 9.029, 8.573], [10.442, 6.313, 4.164], [3.55, 0.824, 2.416], [9.471, 9.033, 4.953], [5.225, 1.989, 8.585], [4.661, 5.684, 9.676], [10.52, 2.218, 10.969], [2.872, 5.872, 7.079], [10.959, 10.063, 10.746], [4.236, 5.928, 4.22], [5.639, 11.241, 0.278], [5.613, 3.253, 5.238], [9.248, 4.515, 1.029], [0.488, 3.14, 5.933]], "La": [[6.912, 11.279, 6.243], [0.097, 7.495, 1.192], [6.699, 6.439, 6.912], [1.473, 8.983, 4.669], [10.819, 0.281, 7.458], [6.285, 3.482, 0.186], [2.163, 0.774, 10.394], [11.235, 0.553, 2.561], [5.3, 9.251, 3.679], [7.297, 6.473, 3.13], [3.046, 0.709, 5.948], [10.93, 6.446, 7.424], [0.986, 4.952, 10.008], [9.073, 3.089, 4.498], [1.207, 3.868, 2.606], [7.151, 7.637, 11.175], [8.62, 9.969, 1.95], [8.637, 3.538, 8.308]], "O": [[1.188, 4.737, 6.985], [1.641, 10.092, 6.669], [5.849, 4.645, 3.799], [10.491, 4.686, 8.877], [3.196, 4.982, 2.783], [4.552, 6.695, 7.884], [8.769, 0.637, 2.81], [9.266, 8.713, 10.704], [9.184, 10.02, 6.707], [3.75, 7.193, 10.795], [10.613, 4.806, 5.492], [7.169, 1.374, 8.065], [7.683, 9.783, 4.355], [4.998, 1.853, 6.589], [10.022, 2.355, 6.59], [4.743, 1.794, 3.787], [0.538, 6.24, 3.142], [6.592, 6.2, 9.52], [1.65, 5.469, 0.608], [4.71, 7.088, 2.577], [6.064, 11.03, 2.296], [1.057, 1.504, 6.917], [9.628, 10.843, 9.381], [5.597, 3.738, 9.361], [9.757, 7.946, 3.007], [2.762, 11.038, 3.672], [3.018, 4.81, 8.91], [4.977, 10.554, 5.579], [8.682, 7.186, 7.986], [7.121, 1.752, 4.779], [3.508, 11.111, 0.657], [3.071, 9.972, 9.535], [11.11, 0.444, 11.563], [7.058, 8.342, 1.839], [8.664, 3.345, 11.004], [3.408, 1.299, 8.663], [1.634, 7.24, 8.057], [8.668, 7.054, 5.191], [11.191, 7.824, 5.451], [7.614, 3.005, 2.098], [7.527, 5.603, 0.859], [10.652, 2.959, 1.289], [4.632, 5.012, 0.113], [10.892, 9.814, 1.186], [2.486, 8.143, 1.434], [11.03, 8.79, 8.502], [2.814, 6.989, 5.276], [5.841, 0.916, 10.232], [2.082, 2.875, 4.792], [7.192, 4.094, 6.304], [10.507, 5.736, 0.204], [7.673, 11.227, 0.007], [5.741, 7.249, 4.938], [1.931, 1.698, 1.797], [5.29, 9.342, 11.386], [10.911, 10.307, 4.212], [5.259, 1.568, 1.238], [0.742, 2.708, 10.355], [4.278, 4.71, 5.942], [0.639, 11.058, 9.271], [7.248, 10.156, 8.647], [1.057, 8.848, 10.75], [9.32, 5.031, 3.032], [9.497, 1.616, 9.309], [11.214, 2.393, 4.038]]}}, "run_times": ["melt and quench on the learned potential PET-MAD-S 1.6 (with VASP's single points, to correct its pressure), 6 runs (97 to 102 atoms): 4,872 to 18,963 s each on 4 vCPUs (AMD EPYC, Intel Xeon).", "r²SCAN+rVV10 relaxation in VASP, 6 runs (97 to 102 atoms): 567 to 8,546 s each on 16 vCPUs (AMD EPYC, Intel Xeon).", "r²SCAN response to a field in VASP, 4 runs (97 to 102 atoms): 1,999 to 4,645 s each on 16 vCPUs (AMD EPYC, Intel Xeon).", "r²SCAN+rVV10 force constants in VASP, 4 runs (97 to 102 atoms): 1,140 to 1,672 s each on 16 vCPUs (AMD EPYC, Intel Xeon).", "r²SCAN+rVV10 elastic constants in VASP, 6 runs (97 to 102 atoms): 1,940 to 6,897 s each on 16 vCPUs (AMD EPYC).", "HSE06 levels in VASP, 4 runs (97 to 102 atoms): 397 to 710 s each on 16 vCPUs (AMD EPYC, Intel Xeon).", "r²SCAN optical spectrum in VASP, 4 runs (97 to 102 atoms): 980 to 1,340 s each on 16 vCPUs (AMD EPYC, Intel Xeon)."]}